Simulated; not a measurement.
{"formula": "K4Y3NpS8", "space_group": "R-3m", "property": "magnetic ground state among collinear orders", "method": {"name": "r²SCAN+rVV10", "program": "dft", "known_error": "On compounds of Ce, Yb and the actinides in our tests, it told rightly whether a magnet has a net moment or is an antiferromagnet in 29 of 41, and gave moments to 30 of 43 that have no magnetic order."}, "notes": ["The moments are spins alone, and a site's is that within a sphere whose radius is about 0.4 of its atom's shortest bond.", "The values with spin–orbit coupling rest on a further run, with no atom moved and the spins started along c. All the others leave it out. A small change in an actinide's spin doesn't show that the coupling matters little.", "A partly filled 5f shell has several states in r²SCAN, and a calculation can end in one that is up to 0.1 eV per atom above the lowest, with another gap and another ranking of the magnetic orders.", "The moments on neptunium are the spins alone, without the orbital moment, which opposes the spin and is usually as large or larger. The real moments on neptunium, and their order, may be quite different, or they may vanish.", "r²SCAN puts the filled 5f levels of neptunium too high and the empty ones too low, so the real gap may be much wider than r²SCAN's.", "With spin–orbit coupling a gap in r²SCAN+rVV10 is usually too narrow, so it needn't be nearer the real one than the gap without."], "caution": "Some of these results are doubtful; see the notes after them.", "structure": {"cell": {"a": 8.116, "c": 21.784}, "sites": [["K", "3a", 0, 0, 0], ["K", "9e", 0.5, 0, 0], ["Y", "9d", 0.5, 0, 0.5], ["Np", "3b", 0, 0, 0.5], ["S", "6c", 0, 0, 0.2347], ["S", "18h", 0.1638, 0.8362, 0.0982]], "relaxed_in": "r²SCAN+rVV10", "starting_structure": "a calculated one from the Alexandria database"}, "values": {"magnetic_order": "ferromagnetic", "kind_of_order_is_decided_in_this_method": false, "net_moment_μB_per_formula_unit": 4.0, "magnetisation_T": 0.11, "site_moments_μB": {"Np": 3.61}, "with_spin_orbit": {"sizes_of_spin_moments_μB": {"Np": 3.47}, "net_spin_moment_μB_per_formula_unit": 3.88}, "without_it_on_the_same_k_points": {"sizes_of_spin_moments_μB": {"Np": 3.62}, "net_spin_moment_μB_per_formula_unit": 4.0}, "list_of_orders": null}, "ground_state": {"method": "r²SCAN+rVV10", "program": "dft", "energy_above_hull_meV_per_atom": 2}, "notes_on_the_results": {"notes": ["The magnetic order is undecided, since the lowest states are too close to rank with confidence. One of them has opposed spins and no net moment, and the values are for another.", "This is the lowest state found from five collinear starts. With the full k-points, and relaxed only where that promised a gain, the best other state lies within 0.1 meV per Np of it. The gap depends on the order: in r²SCAN+rVV10 and on the same k-points, another state, with opposed spins and no net moment, has a gap that is 0.09 eV wider.", "The runs that ranked the magnetic orders may have filled the f orbitals differently, so the energies of the first, rougher runs aren't listed.", "A run with spin–orbit coupling can settle in several states, so it was started both afresh and from the saved density of a run without the coupling. The start from the density gives the values with the coupling, since it ended 62 meV per Np atom below the fresh start, which had a gap of 0.70 eV. These starts can't rule out a still lower state. Each run that read the density was on the DFT code, and its time includes a repeat of the run that saved it."]}}